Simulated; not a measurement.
{"formula": "Mo3Ni", "space_group": "Cmmm", "property": "Bader charges", "method": {"name": "r²SCAN, with Bader's analysis of the density", "program": "our DFT code", "known_error": "In our tests on over 100 crystals, our DFT code's and VASP's mean charges of an element differed by 0.01 e in the median, and by about 0.3 e at most, in perchlorates, where our DFT code's match a calculation with all the electrons."}, "notes": ["Sites are numbered by element in the order of the structure's list, and are given only where an element's atoms differ by 0.05 e or more.", "A Bader charge is not an oxidation state: in a salt it's usually smaller, and in an alloy it also counts how the atoms share the space.", "Our own script averages the atoms' charges, and gives any maximum of the density on a bond between two like atoms of a non-metal or metalloid to those atoms.", "Electrons between the atoms, as in an electride, count as an atom's unless the density has a maximum there."], "caution": "The crystal's structure or ground state is in some doubt; see the notes after the results.", "values": {"mean_charges_e": {"Mo": 0.14, "Ni": -0.43}, "charges_of_unlike_sites_e": {"Mo1": 0.05, "Mo2": 0.19}, "mean_basin_volumes_Å3": {"Mo": 15.0, "Ni": 12.5}}, "structure": {"cell": {"a": 3.229, "b": 4.221, "c": 8.424}, "sites": [["Mo", "2a", 0, 0, 0], ["Mo", "4l", 0, 0.5, 0.2677], ["Ni", "2d", 0, 0, 0.5]], "relaxed_in": "r²SCAN", "starting_structure": "a calculated one from the Alexandria database"}, "ground_state": {"method": "r²SCAN", "program": "our DFT code", "energy_above_hull_meV_per_atom": 86, "magnetic_order": "ferromagnetic", "kind_of_order_is_decided_in_this_method": false}, "notes_on_the_results": {"notes": ["The remaining notes are on the crystal's structure and ground state.", "The magnetic order is undecided, since the lowest states are too close to rank with confidence. DFT often gives a metal weak moments that the real one lacks, so this one's may not be real."]}, "run_times": {"this_property": ["Our DFT code, r²SCAN single point with Bader charges (4 atoms, 3,528 k-points, spin-polarised): 85 s on 16 vCPUs (Intel Xeon)."]}}